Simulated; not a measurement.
{"conductor": "PdSi (MnP type)", "space_group": "Pnma (62)", "shape": "a free-standing wire along [001]", "atoms_in_the_bare_cut's_repeat": "Pd3Si3", "nominal_diameter_nm_at_r²SCAN's_lattice": 0.43, "series": ["The wires of PdSi (MnP type) along [001]"], "about": "The ballistic conductance counts the channels that are open along the current, with the atoms at rest. It's the most that this perfect periodic structure could pass, with ideal contacts, and isn't a resistivity: a real line conducts far less once it's longer than a mean free path, and roughness can scatter its surface's states most.", "method": "Plane-wave PAW DFT in VASP, in r²SCAN, PBEsol, RPBE and PBEsol+SOC, at 450 eV, with the datasets Si and Pd, about 11 Å of vacuum and no dipole correction. The structure is r²SCAN's, and in PBEsol and RPBE it's scaled evenly to that method's own bulk volume, without being relaxed again. PBEsol+SOC adds spin–orbit coupling to PBEsol's converged potential, without further self-consistency. The self-consistent run, which gives the work function, has a Gaussian smearing of 0.06 eV, and k-points that span 60 Å or more. In its fixed potential we took the bands and their slopes at 44 k-points in r²SCAN, on a mesh that is 4 times as fine near the Fermi level. Our own script then continued each level linearly across its cell of that mesh, found the chemical potential at 300 K, and averaged the number of open channels over the electrons' energies. The bulk's values are calculated likewise, along the same direction. The nominal diameter and cross-section are those of a cylinder that holds the conductor's atoms at the bulk's mean volume for an atom. The excess energy is at 0 K, over as much of the bulk crystal as its atoms make. 1 fΩ m² is 10⁻¹⁵ Ω m², and one quantum is 77.5 µS.", "structure_found_by": "Of the round cuts of about this diameter through the crystal, we took the one that breaks the fewest bonds for its girth and keeps near the formula, by a count of bonds and not by DFT. It keeps r²SCAN's bulk lattice along its axis, in the shortest repeat. PBEsol relaxed all its atoms, both as cut and from a shaken start with no symmetry. The shaken one ended no lower, to within 4 meV, so r²SCAN then relaxed the other. Longer repeats and other packings weren't searched, so it needn't be the lowest form, and a real wire might reconstruct or break up. r²SCAN's relaxation has 0.1 eV of smearing, and k-points that span 80 Å or more. With those it also tried a start with parallel moments and one with mixed signs. No moment of 0.1 μB stayed that lowers the cell by 3 meV, so the final runs start with no spin. r²SCAN was also searched again with its final run's settings, from parallel and mixed moments, and the lowest settled state is taken if it's over 3 meV lower, in that method alone and with no further relaxation.", "tests": "Our sums gave free electrons' exact conductance within 1% in one, two and three dimensions, but they can miscount at a node or a small gap, usually upwards, unless the mesh there is very fine. Several metals' bulk conductances are within about 1% of those that a second code, our DFT code, gave by another method, and CoSi's and CuAl2's within 3%. A finer mesh moved most tested bulks' by at most about 1%. In six wires, of Cu, Ru, Mo, NiAl, CoSi and NbAs, a cutoff of 600 eV, 5 Å more vacuum or denser k-points in the self-consistent run moved r²SCAN's conductance by at most 1.3%, its excess energy by 0.2% and its work function by 0.09 eV (2%). Two other settings matter more. ", "lab_check": "The conductance hasn't been checked against measurements. The work functions missed our check, on 24 clean faces of ten elements, in films of 1.5 nm or more, against Derry, Kern and Worth's recommended values (as arXiv:1902.07811 quotes them). On average r²SCAN's were 0.28 eV (5.9%) off, PBEsol's 0.20 eV (4.2%) and RPBE's 0.41 eV (8.7%), mostly too low, where our mark was 5%. Their changes between faces were 38 to 43% off, against a mark of 35%, though about 89% had the right sign.", "doubts": ["Some of these results are doubtful; see the notes after them."], "results": {"r²SCAN": {"ballistic_conductance_along": {"[001]": {"in_quanta_of_2e2_over_h": 0.0, "per_area_of_the_cross_section_per_fOhm_m2": 0.0, "the_bulk's_per_fOhm_m2": 0.457, "over_the_bulk's": 0.0, "quanta_with_the_chemical_potential_shifted_by_eV": {"-0.2": 0.0062, "-0.1": 0.0001, "+0.1": 0.0002, "+0.2": 0.0093}, "conductivity_over_the_bulk's_if_all_states_had_one_lifetime": 0.0}}, "gap_eV": 0.68, "density_of_states_at_the_chemical_potential_per_eV_and_atom_of_the_conductor": 0.0, "the_bulk's_density_of_states": 0.25, "work_function_eV": 4.36, "excess_energy_eV_per_atom": 1.377, "excess_energy_per_nominal_surface_J_m2": 1.6}, "PBEsol": {"lengths_scaled_by": 0.9943, "ballistic_conductance_along": {"[001]": {"in_quanta_of_2e2_over_h": 0.0, "per_area_of_the_cross_section_per_fOhm_m2": 0.0, "the_bulk's_per_fOhm_m2": 0.463, "over_the_bulk's": 0.0, "quanta_with_the_chemical_potential_shifted_by_eV": {"-0.2": 0.0251, "-0.1": 0.0005, "+0.1": 0.0008, "+0.2": 0.0379}, "conductivity_over_the_bulk's_if_all_states_had_one_lifetime": 0.0}}, "gap_eV": 0.61, "density_of_states_at_the_chemical_potential_per_eV_and_atom_of_the_conductor": 0.0, "the_bulk's_density_of_states": 0.26, "work_function_eV": 4.41, "excess_energy_eV_per_atom": 1.521, "excess_energy_per_nominal_surface_J_m2": 1.79}, "RPBE": {"lengths_scaled_by": 1.0116, "ballistic_conductance_along": {"[001]": {"in_quanta_of_2e2_over_h": 0.0, "per_area_of_the_cross_section_per_fOhm_m2": 0.0, "the_bulk's_per_fOhm_m2": 0.442, "over_the_bulk's": 0.0001, "quanta_with_the_chemical_potential_shifted_by_eV": {"-0.2": 0.039, "-0.1": 0.0008, "+0.1": 0.0012, "+0.2": 0.0567}, "conductivity_over_the_bulk's_if_all_states_had_one_lifetime": 0.0}}, "gap_eV": 0.58, "density_of_states_at_the_chemical_potential_per_eV_and_atom_of_the_conductor": 0.0001, "the_bulk's_density_of_states": 0.273, "work_function_eV": 4.26, "excess_energy_eV_per_atom": 1.056, "excess_energy_per_nominal_surface_J_m2": 1.2}, "PBEsol+SOC": {"lengths_scaled_by": 0.9943, "ballistic_conductance_along": {"[001]": {"in_quanta_of_2e2_over_h": 0.0001, "per_area_of_the_cross_section_per_fOhm_m2": 0.0, "the_bulk's_per_fOhm_m2": 0.462, "over_the_bulk's": 0.0001, "quanta_with_the_chemical_potential_shifted_by_eV": {"-0.2": 0.0615, "-0.1": 0.0014, "+0.1": 0.0023, "+0.2": 0.1}, "conductivity_over_the_bulk's_if_all_states_had_one_lifetime": 0.0}}, "gap_eV": 0.53, "density_of_states_at_the_chemical_potential_per_eV_and_atom_of_the_conductor": 0.0001, "the_bulk's_density_of_states": 0.261}}, "agreement_on_the_conductance_per_area": {"[001]": {"range_across_methods_as_percent_of_their_mean": 183, "it_is": "below the bulk's in every method"}}, "inside_the_wire": {"about": "In r²SCAN.", "a_bond_joins_atoms_of_the_ideal_cut_within_A": 2.93, "percent_of_the_bulk's_bonds_lost": 59, "mean_change_in_a_bond's_length_percent": -4.2, "widest_distance_across_between_nuclei_A": 4.4, "percent_of_atoms_that_lost_a_bond": 100}, "structure_in_r²SCAN": {"repeat_A": [[6.1375, 0.0, 0.0]], "currents'_directions": {"[001]": [1.0, 0.0, 0.0]}, "atoms_A": [["Si", 3.341, 3.698, 7.061], ["Pd", 4.954, 4.088, 5.309], ["Pd", 1.219, 3.254, 6.369], ["Si", 5.66, 4.512, 7.452], ["Pd", 4.162, 4.2, 9.075], ["Si", 2.875, 3.347, 4.744]]}, "notes_on_the_results": {"doubts": ["An atom moved by 1.5 Å from the ideal cut, so this has partly rebuilt itself, and may no longer have the named faces or the crystal's packing.", "In r²SCAN, PBEsol, RPBE and PBEsol+SOC it has a gap, so only thermal carriers conduct, and their number is very unsure, as these functionals usually underestimate gaps. The work function is then counted from within that gap."]}, "run_times": ["r²SCAN relaxation of a bulk crystal, in VASP, 2 runs (8 atoms): 133 to 293 s each on 16 vCPUs (AMD EPYC).", "r²SCAN bands of a bulk crystal, in VASP (8 atoms): 978 s on 32 vCPUs (AMD EPYC).", "PBEsol relaxation of a bulk crystal, in VASP, 2 runs (8 atoms): 43 to 218 s each on 16 vCPUs (Intel Xeon).", "PBEsol bands of a bulk crystal, in VASP (8 atoms): 445 s on 32 vCPUs (AMD EPYC).", "RPBE relaxation of a bulk crystal, in VASP, 2 runs (8 atoms): 90 to 262 s each on 16 vCPUs (AMD EPYC, Intel Xeon).", "RPBE bands of a bulk crystal, in VASP (8 atoms): 380 s on 32 vCPUs (AMD EPYC).", "PBEsol bands with spin–orbit coupling of a bulk crystal, in VASP (8 atoms): 1,431 s on 32 vCPUs (AMD EPYC).", "PBEsol relaxation of a wire, in VASP, which ended unfinished, 4 runs (6 atoms): 178 to 390 s each on 16 vCPUs (AMD EPYC, Intel Xeon).", "PBEsol relaxation of a wire, in VASP, 2 runs (6 atoms): 21 to 30 s each on 16 vCPUs (AMD EPYC).", "r²SCAN relaxation of a wire, in VASP (6 atoms): 528 s on 16 vCPUs (Intel Xeon).", "r²SCAN single point of a wire, in VASP, 4 runs (6 atoms): 170 to 302 s each on 16 vCPUs (AMD EPYC, Intel Xeon).", "r²SCAN bands of a wire, in VASP (6 atoms): 322 s on 16 vCPUs (Intel Xeon).", "r²SCAN single point of a bulk crystal, in VASP (8 atoms): 352 s on 16 vCPUs (Intel Xeon).", "PBEsol bands of a wire, in VASP (6 atoms): 204 s on 16 vCPUs (AMD EPYC).", "PBEsol single point of a bulk crystal, in VASP (8 atoms): 123 s on 16 vCPUs (AMD EPYC).", "RPBE bands of a wire, in VASP (6 atoms): 255 s on 16 vCPUs (AMD EPYC).", "RPBE single point of a bulk crystal, in VASP (8 atoms): 82 s on 16 vCPUs (AMD EPYC).", "PBEsol bands with spin–orbit coupling of a wire, in VASP (6 atoms): 562 s on 16 vCPUs (AMD EPYC)."]}